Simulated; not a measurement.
{"title": "A matched pair for the selective deposition of Mo: Mo(cht)(CO)₃, with hexyne as the inhibitor, on TiN(100) and on SiO₂", "precursor": "Mo(cht)(CO)₃ [tricarbonyl(cycloheptatriene)molybdenum]", "inhibitor": "hexyne [3-hexyne]", "co-reactant": "H₂ [hydrogen]", "series": ["Selective deposition: each precursor, after hexyne [3-hexyne], on two surfaces. The first is bare TiN(100), and the second is amorphous SiO₂ with 4.1 OH per nm²", "Selective deposition: Mo(cht)(CO)₃ [tricarbonyl(cycloheptatriene)molybdenum], after each inhibitor, on two surfaces. The first is bare TiN(100), and the second is amorphous SiO₂ with 4.1 OH per nm²"], "method": "Plane-wave PAW DFT, on periodic slabs. Learned potentials quenched any glass and proposed the poses and paths, and r²SCAN+rVV10 refined the lowest, so it gives the structures, bond lengths and charges. The other functionals' energies are single points on those structures, with hybrids only where the slab has a gap. A lower pose or path may exist, and only a few sorts of first reaction were searched. On a layer those were up to three sorts at what is left of the surface, and one attack on the inhibitor.", "known_errors": "Such calculations failed our test of whether they predict a measured selectivity. A kinetic rule, which we fixed beforehand, turned their energies into a call of growth on one surface, on the other, or with no selectivity. It was right for 22 of 50 published cases (44%), where always saying “no selectivity” is right for 25. Of the 25 selective cases it got 6 and had 3 backwards, and it called 9 of the other 25 selective. Where all the functionals agreed it was right for 19 of 38. On 24 further cases it got 11, as does that same guess. This tests the slabs, the energies and that rule together, and says nothing of any one energy's accuracy. The simpler comparisons of rates that are given here weren't tested themselves, and neither they nor the methods' agreement should be read as a forecast of whether or where a film grows. Each surface is one small, ideal patch, which is taken to stay as it is. A rate is that of the most reactive site that was found, however scarce, so a face with few such sites can seem as reactive as one with many. Steps, grain boundaries, dirt, later reactions, the precursor's decomposition in the gas and the growth of nuclei are left out, so a ratio of first steps' rates isn't a film's selectivity. This method's transition states missed our check against measurements: r²SCAN+rVV10 put 18 of 19, mostly of small molecules on silicon and metals, lower against the gas than experiments do, and was off by 0.38 eV on average (76% of their mean size, or 3.7 decades in a rate at 250 °C), and rev-vdW-DF2 by 0.30 eV (59%). A second check judged r²SCAN+rVV10's mean errors by pass marks that we fixed beforehand. Its measurements are mostly of small molecules, and its desorptions mostly of weakly bound ones, near 200 K. The 55 free-energy barriers to desorption from metals were 22% off, mostly too high, which passes, but is no better than guessing one value for all (rev-vdW-DF2 was 30% off, mostly too low, and misses). Without Au and Ag r²SCAN+rVV10's error is 32%, which would miss. The 31 on bare oxides and graphite were 18% off, which passes (rev-vdW-DF2 was 29% off, and misses). The 20 prefactors of desorption were 1.5 decades off, mostly too high, which only just passes, but is no better than guessing one value for all. The 16 free-energy barriers to a first reaction on metals were 26% off, mostly too low, which misses (rev-vdW-DF2 was 26% off, mostly too low, and misses). The 14 free-energy barriers to a layer's decomposition on metals were 51% off, mostly too high, which misses, and is no better than guessing one value for all (rev-vdW-DF2 was 50% off, and misses). The worst was four times too high, in a perfect layer that left its fragments no free site, and 3 more layers gave no value. The 10 chances that a precursor reacts at a collision were 4.2 decades off, too high in 8, which misses, and is no better than guessing one value for all (rev-vdW-DF2 was 4.0 decades off, too high in 8, and misses). About half of those references are our estimates from the dose that saturates a face, whereas the calculation is for its best site. The 12 chances that H₂ or CH₄ reacts at a collision with a metal were 1.6 decades off, too high in 12, which passes (rev-vdW-DF2 was 1.0 decades off, too high in 10, and passes). The 43 full layers' densities were 27% off, which misses. On metals the outcome was right for 42 of 43 molecules that react on heating, and 18 of 27 that leave whole, which misses. Another 5 of its slowest cases hadn't ended. No rate was checked for a precursor of Mo, Ru or Hf, on a native oxide, or for any precursor on a layer. The SiO₂ slab isn't in its lowest form. The values here count from the slab as it was prepared, unless they say otherwise.", "definitions": "Energies are electronic ones, in eV, with no zero-point term. A binding energy, a top and a reaction energy count from the surface and the molecule apart, and are negative where they lie lower. A reaction's top is its highest saddle, or what stands in for one, and its products may lie higher still. Its barrier is that top above the whole molecule's bound state, as it's given. No barrier was searched between that state and the gas or a path's start, so the desorption barrier is taken as the binding's size. A reaction's values are those of the site where its path was followed, and its product may lie lower at another. A table of the fastest reaction's rates takes each method's own fastest at each temperature. But on a layer each reaction's way in from the gas was followed too, and gives the top where it's the harder step. A layer's loss counts from the intact layer, with any co-reactant apart. It's that of one of the better-held molecules, so a weaker one may go sooner, and the last ones later. A method that has no value for it is given r²SCAN+rVV10's in the fates. Those and the uptakes are a freshly dosed layer's, before any co-reactant. A star marks what is bound to the surface, and ·H a molecule or ligand that has taken up a hydrogen.", "rates": {"about": "Rates are by transition-state theory, from each named method's energies on r²SCAN+rVV10's structures, with a value for each temperature. The spread is the range of the methods' logarithms. rev-vdW-DF2 and optB88-vdW are close kin, so their agreement shows little. Gases are ideal, with their translation, rigid rotation, symmetry number and spin. Calculated vibrations are r²SCAN+rVV10's harmonic ones, of the whole molecule and of the surface's light atoms that it engages. A small imaginary one counts as real, and any under 50 cm⁻¹ is raised to that. Estimated vibrations come from a rule of ours, which turns a gas's rigid motions into soft vibrations and is fitted to calculated ones, so their prefactors are only typical ones. On 919 calculated states, most of them outside that fit, it misses the free energy's thermal part by 12% on average (about 13-fold in a rate at 280 °C), and by far more with bulky ligands, so it's shifted to match a like calculated state where there is one. For a bulky precursor that is bonded or reacting on an insulator's layer, that shift instead comes from fits of ours to how tightly its structure is held, made on about 4,000 calculated states. With each face left out in turn, they miss those states' thermal part by 5% on average (about threefold in a rate at 250 °C). They're less sure in the most crowded states, and at a top that is no saddle. On a conductor's layer the same fits are used, and are less sure, since they were made on insulators. They're corrected there by half of their mean miss on the clean face, for that precursor or else for others. Every site is taken to cover 0.2 nm², to match the calculated one, to ignore its neighbours and to trap each molecule that strikes it while it's empty. Desorption follows from that by detailed balance. “At once” marks a constant over kT/h, about 10¹³ s⁻¹, where this theory fails and no spread is given. A reaction's rate is how fast an unreacted site is converted for good, if that were its only reaction. A product can fall back until its by-product leaves, or until a further step uses it up, which is assumed to take a second. Only the time that a site spends unreacted is counted, so a rate can exceed that step's. A layer's group that leaves as a molecule counts as lost only once it's in the gas. An H atom that splits off an arriving molecule on a metal is assumed not to return. The rate includes the wait for a molecule, so it can't exceed the collisions, and methods that all reach that limit may still differ on the barrier. Tunnelling, other conformers and a weakly bound molecule's free gliding are left out, so the spread isn't the whole error. These are single steps on an ideal face, and not rates of growth.", "celsius": [150, 250, 350], "pressures_Pa": {"precursor": 10, "inhibitor": 100, "co-reactant": 100}}, "surfaces": {"TiN(100)": {"is": "bare TiN(100)", "work_function_eV": {"r²SCAN+rVV10": 2.79}}, "SiO₂": {"is": "amorphous SiO₂ with 4.1 OH per nm²", "note": "This is one patch of 1.5 nm² of one glass, whose sites differ from each other and from other patches'. It has strained small rings, and hollows about 5 Å deep.", "slab's_band_edges_from_the_vacuum_eV": {"r²SCAN+rVV10": {"highest_filled": -8.15, "lowest_empty": -1.93}, "HSE06-D3(BJ)": {"highest_filled": -9.09, "lowest_empty": -1.75}}}}, "precursor_on_the_clean_surfaces": {"TiN(100)": {"cell": "1.16 nm², 104 atoms before the gas, 3×3 k-points and 540 eV", "doubts": ["Some of these results are doubtful; see the notes after them."], "whole_molecule": {"shortest_distances_Å": {"its Mo to the face's N": 2.1, "its C to the face's Ti": 2.57}, "its_most_stretched_bond": "Mo–C, by 92%", "bader_charge_of_the_bound_molecule_e": -1.02, "binding_energy_eV": {"r²SCAN+rVV10": -2.32, "rev-vdW-DF2": -1.86, "optB88-vdW": -2.1, "spread": "0.46 eV (20%)"}, "vibrations": "calculated", "desorption": {"log10_prefactor_per_second_at_250_C": 19.4, "log10_rate_constant_per_second": {"r²SCAN+rVV10": [-7.8, -2.6, 0.9], "rev-vdW-DF2": [-2.3, 1.9, 4.7], "optB88-vdW": [-5.2, -0.4, 2.7], "spread": [5.5, 4.5, 3.8]}}}, "fastest_reaction_by_r²SCAN+rVV10_at_250_C": {"equation": "Mo(cht)(CO)₃ → Mo(cht)(CO)₂* + CO*", "doubts": ["Its top is the highest structure on the lowest way through all that DFT's search calculated, and may be no true saddle.", "Some of these results are doubtful; see the notes after them."], "sort": "scission of its Mo–CO bond", "lengths_at_its_top_Å": {"Mo–C, parting": 2.22}, "bader_charge_of_the_gas's_atoms_at_its_end_e": -1.18, "reaction_energy_eV": {"r²SCAN+rVV10": -2.63, "rev-vdW-DF2": -2.12, "optB88-vdW": -2.36, "spread": "0.51 eV (19%)"}, "vibrations": "calculated", "log10_prefactor_per_second_at_250_C": 13.5, "notes_on_the_results": {"doubts": ["An approximate top stands in for its transition state, so its rate is rough. By r²SCAN+rVV10 at 250 °C its product mostly falls back, so its rate rests on the assumed further step, and would be higher if that is quicker.", "Its reaction energy is that of a lower form of the product, to which no way was calculated."]}}, "other_reactions": [{"equation": "Mo(cht)(CO)₃ → MoC₁₀H₈O₃*, with new covalent bonds", "r²SCAN+rVV10": {"reaction_energy_eV": -1.68}, "notes_on_the_results": {"doubts": ["At 250 °C its product mostly falls back."]}}, {"equation": "Mo(cht)(CO)₃ → C₁₀H₇MoO₃* + H*, by C–H scission, on the face's metal atoms", "r²SCAN+rVV10": {"reaction_energy_eV": -1.13}}, {"equation": "Mo(cht)(CO)₃ → C₁₀H₇MoO₃* + H*, by C–H scission, with the H going to the face's N", "doubts": ["Some of these results are doubtful; see the notes after them."], "r²SCAN+rVV10": {"reaction_energy_eV": -0.84}, "notes_on_the_results": {"doubts": ["At 250 °C its product mostly falls back.", "Its reaction energy is that of a lower form of the product, to which no way was calculated."]}}], "notes_on_the_results": {"doubts": ["The bound molecule has a bond far longer than in the gas (Mo–C, by 92%), so it's only loosely called whole. Its binding, and the barriers that count from it, are those of a molecule that has already opened or partly come apart."]}}, "SiO₂": {"cell": "1.45 nm², 101 atoms before the gas, 1×1 k-points and 540 eV", "doubts": ["The loss of its triene wasn't among the sorts that were searched, and might be faster than any that is given."], "whole_molecule": {"shortest_distances_Å": {"its O to the face's H": 1.8}, "its_most_stretched_bond": "Mo–C, by 3%", "bader_charge_of_the_bound_molecule_e": 0.03, "binding_energy_eV": {"r²SCAN+rVV10": -1.15, "rev-vdW-DF2": -1.04, "optB88-vdW": -1.39, "HSE06-D3(BJ)": -1.27, "ωB97M-V": -1.16, "spread": "0.35 eV (30%)"}, "vibrations": "calculated", "desorption": {"log10_prefactor_per_second_at_250_C": 19.2, "log10_rate_constant_per_second": {"r²SCAN+rVV10": [6.8, 9.2, 10.8], "rev-vdW-DF2": [8.1, 10.3, 11.7], "optB88-vdW": [4.0, 6.9, 8.8], "HSE06-D3(BJ)": [5.3, 8.0, 9.8], "ωB97M-V": [6.7, 9.1, 10.7], "spread": [4.1, 3.4, 2.9]}}}, "fastest_reaction_by_r²SCAN+rVV10_at_250_C": {"equation": "O–H* + Mo(cht)(CO)₃ → O–Mo(CO)₃(cht·H)*", "doubts": ["Some of these results are doubtful; see the notes after them."], "sort": "addition of the face's O–H to its cht ligand and its Mo", "lengths_at_its_top_Å": {"O–H, parting": 1.39, "H–C, forming": 1.4, "Mo–O, forming": 3.32}, "bader_charge_of_the_gas's_atoms_at_its_end_e": 0.75, "reaction_energy_eV": {"r²SCAN+rVV10": -1.12, "rev-vdW-DF2": -1.01, "optB88-vdW": -1.33, "HSE06-D3(BJ)": -1.15, "ωB97M-V": -1.28, "spread": "0.32 eV (29%)"}, "vibrations": "calculated", "log10_prefactor_per_second_at_250_C": 13.8, "notes_on_the_results": {"doubts": ["By r²SCAN+rVV10 at 250 °C its product mostly falls back, so its rate rests on the assumed further step, and would be higher if that is quicker.", "A path with a saddle 0.14 eV lower was passed over, for its poorer product or its other stages."]}}, "other_reactions": [{"equation": "Mo(cht)(CO)₃ → Mo(cht)(CO)₂* + CO", "r²SCAN+rVV10": {"reaction_energy_with_the_by_product_in_the_gas_eV": 0.73}}]}}, "inhibitor_on_the_clean_surfaces": {"TiN(100)": {"cell": "1.16 nm², 104 atoms before the gas, 3×3 k-points and 510 eV", "whole_molecule": {"shortest_distances_Å": {"its C to the face's Ti": 2.04}, "its_most_stretched_bond": "C–C, by 9%", "bader_charge_of_the_bound_molecule_e": -0.81, "binding_energy_eV": {"r²SCAN+rVV10": -1.14, "rev-vdW-DF2": -0.75, "optB88-vdW": -0.95, "spread": "0.39 eV (34%)"}, "vibrations": "calculated", "desorption": {"log10_prefactor_per_second_at_250_C": 17.9, "log10_rate_constant_per_second": {"r²SCAN+rVV10": [4.8, 7.4, 9.0], "rev-vdW-DF2": [9.4, 11.1, 12.2], "optB88-vdW": [7.0, 9.1, 10.5], "spread": [4.6, 3.7, 3.2]}}}, "fastest_reaction_by_r²SCAN+rVV10_at_250_C": {"equation": "hexyne → C₆H₉* + H*, by C–H scission, on the face's metal atoms", "doubts": ["Some of these results are doubtful; see the notes after them."], "sort": "scission of one of its C–H bonds on the face's metal atoms", "lengths_at_its_top_Å": {"C–H, parting": 1.64}, "bader_charge_of_the_gas's_atoms_at_its_end_e": -1.1, "reaction_energy_eV": {"r²SCAN+rVV10": -0.83, "rev-vdW-DF2": -0.46, "optB88-vdW": -0.69, "spread": "0.37 eV (45%)"}, "vibrations": "calculated", "log10_prefactor_per_second_at_250_C": 13.6, "notes_on_the_results": {"doubts": ["By r²SCAN+rVV10 at 250 °C its H could return within a second, so its rate holds only if that H is carried off.", "Its reaction energy is that of a lower form of the product, to which no way was calculated."]}}, "other_reactions": [{"equation": "hexyne → C₆H₁₀*, with new covalent bonds", "r²SCAN+rVV10": {"reaction_energy_eV": -0.85}, "notes_on_the_results": {"doubts": ["At 250 °C its product mostly falls back."]}}, {"equation": "hexyne → C₆H₉* + H*, by C–H scission, with the H going to the face's N", "r²SCAN+rVV10": {"reaction_energy_eV": -0.33}, "notes_on_the_results": {"doubts": ["At 250 °C its product mostly falls back."]}}]}}, "inhibitor_layers": {"TiN(100)": {"form": "a layer of C₆H₉ from hexyne, held by C–Ti bonds (hexyne → C₆H₉* + ½ H₂)", "doubts": ["Some of these results are doubtful; see the notes after them."], "molecules_in_the_cell": 5, "molecules_per_nm2": 2.8, "height_Å": 5.1, "bonds_to_the_face": {"C–Ti": {"for_each_molecule": 2.0, "mean_Å": 2.38}}, "share_of_the_face_hidden_from_above": 0.89, "widest_opening_from_above_Å": 1.5, "widest_opening_with_one_missing_Å": 4.6, "energy_of_adding_the_first_eV": {"r²SCAN+rVV10": -0.92, "rev-vdW-DF2": -0.7, "optB88-vdW": -0.86, "spread": "0.22 eV (24%)"}, "notes_on_the_results": {"doubts": ["The program warned of the cell with 1 molecule (density in vacuum).", "The program warned of the cell with 2 molecules (density in vacuum).", "The program warned of the cell with 3 molecules (density in vacuum).", "The program warned of the cell with 4 molecules (density in vacuum).", "The program warned of the cell with 5 molecules (density in vacuum).", "The program warned of the cell with 6 molecules (density in vacuum).", "The program warned of the layer with a hole (density in vacuum)."]}}, "SiO₂": {"form": "a layer of C₆H₁₁ from hexyne, held by C–O bonds, in place of some of the face's H (hexyne + H* → C₆H₁₁*)", "doubts": ["Some of these results are doubtful; see the notes after them."], "molecules_in_the_cell": 5, "molecules_per_nm2": 3.4, "height_Å": 4.4, "bonds_to_the_face": {"C–O": {"for_each_molecule": 1.0, "mean_Å": 1.39}}, "share_of_the_face_hidden_from_above": 0.94, "widest_opening_from_above_Å": 1.2, "widest_opening_with_one_missing_Å": 4.1, "face's_protons_left_in_the_cell": {"O–H": 1}, "energy_of_adding_the_first_eV": {"r²SCAN+rVV10": -1.68, "rev-vdW-DF2": -1.61, "optB88-vdW": -1.79, "HSE06-D3(BJ)": -1.78, "ωB97M-V": -1.64, "spread": "0.18 eV (11%)"}, "notes_on_the_results": {"doubts": ["By r²SCAN+rVV10 this form wouldn't be taken up in 100 s at 100 Pa and then stay for a second, between 100 and 300 °C, so the layer may not form.", "The layer with a hole lies 0.3 eV above the best packing of as many molecules, and one of its face's atoms is 1.6 Å from its place on the clean face. So the hole may be more reactive than a site that was never filled."]}}}, "precursor_on_a_full_layer": {"TiN(100)": {"cell": "1.78 nm², with 235 atoms in the slab and its layer, 2×2 k-points and a cutoff of 540 eV", "not_searched": ["No attack on the inhibitor was searched, since none of the usual sorts suits it and this precursor.", "The clean face's reaction Mo(cht)(CO)₃ → C₁₀H₇MoO₃* + H*, by C–H scission, with the H going to the face's N wasn't searched here.", "The clean face's reaction Mo(cht)(CO)₃ → MoC₁₀H₈O₃*, with new covalent bonds wasn't searched here."], "whole_molecule": {"shortest_distances_Å": {"its O to the face's Ti": 2.6}, "height_of_its_Mo_above_the_undisturbed_layer's_highest_heavy_atom_Å": 0.8, "bader_charge_of_the_bound_molecule_e": -0.18, "binding_energy_eV": {"r²SCAN+rVV10": -0.68, "rev-vdW-DF2": -0.46, "optB88-vdW": -0.79, "spread": "0.33 eV (49%)"}, "vibrations": "estimated", "desorption": {"log10_prefactor_per_second_at_250_C": 17.9, "log10_rate_constant_per_second": {"r²SCAN+rVV10": [11.2, 12.5, "at once"], "rev-vdW-DF2": ["at once", "at once", "at once"], "optB88-vdW": [9.9, 11.4, 12.5]}}}, "fastest_reaction_by_r²SCAN+rVV10_at_250_C": {"equation": "Mo(cht)(CO)₃ → C₁₀H₇MoO₃* + H*, by C–H scission, on the face's metal atoms", "doubts": ["Some of these results are doubtful; see the notes after them."], "sort": "scission of one of its C–H bonds on the face's metal atoms", "lengths_at_its_top_Å": {"C–H, parting": 1.82}, "reaction_energy_eV": {"r²SCAN+rVV10": 0.41, "rev-vdW-DF2": 0.7, "optB88-vdW": 0.36, "spread": "0.34 eV (83%)"}, "vibrations": "estimated", "log10_prefactor_per_second_at_250_C": 12.0, "notes_on_the_results": {"doubts": ["Its product has a MoC₁₀H₇O₃ with no bond to the face or the layer. Whether that would stay wasn't calculated."]}}}, "SiO₂": "It wasn't calculated, since this layer isn't shown to stay at any of these temperatures, by any of the methods."}, "precursor_on_a_layer_with_one_molecule_missing": {"TiN(100)": {"cell": "1.78 nm², with 220 atoms in the slab and its layer, 2×2 k-points and a cutoff of 540 eV", "not_searched": ["No attack on the inhibitor was searched, since none of the usual sorts suits it and this precursor.", "The clean face's reaction Mo(cht)(CO)₃ → MoC₁₀H₈O₃*, with new covalent bonds wasn't searched here.", "The products of scission of its Mo–CO bond didn't keep their bonds as DFT relaxed them."], "whole_molecule": {"shortest_distances_Å": {"its O to the face's Ti": 2.18}, "height_of_its_Mo_above_the_undisturbed_layer's_highest_heavy_atom_Å": -0.2, "bader_charge_of_the_bound_molecule_e": -0.57, "binding_energy_eV": {"r²SCAN+rVV10": -1.32, "rev-vdW-DF2": -0.91, "optB88-vdW": -1.29, "spread": "0.41 eV (31%)"}, "vibrations": "estimated", "desorption": {"log10_prefactor_per_second_at_250_C": 19.2, "log10_rate_constant_per_second": {"r²SCAN+rVV10": [4.4, 7.3, 9.2], "rev-vdW-DF2": [9.2, 11.1, 12.4], "optB88-vdW": [4.7, 7.5, 9.4], "spread": [4.8, 3.8, 3.2]}}}}, "SiO₂": "It wasn't calculated, since this layer isn't shown to stay at any of these temperatures, by any of the methods."}, "comparison": {"about": "These are calculated steps on ideal slabs, and no forecast of whether or where a film grows, even where the methods agree. A rule that we built on such steps called 22 of 50 published cases of selective deposition rightly (44%), where always saying “no selectivity” gets 25. What follows comes from the same states as the rates above. The precursor's uptake is how often an empty site gains it for at least a second. Where the bound molecule stays that long, every collision is assumed to count, less any that a calculated saddle before that state turns back. Otherwise it's the collisions times the chance of its likeliest reaction that leaves its central atom there. It has a range where a product can fall back or carry that atom off, or where the whole molecule, if it ignored its neighbours, would fill most sites but leaves within a second, as the further step that uses that state up takes a second or no time. Where r²SCAN+rVV10 has a by-product leave within that second, its calculated exit is the further step, and gives no range. By our own criterion the inhibitor stays where a lone molecule takes the layer's form within 100 s at 100 Pa, and then can't return to the gas within a second. A form that loses an H to a metal, or an acidic one to a bare metallic nitride's N or a metal's adsorbed O (whose hop to the metal is assumed), stays instead unless it's over 0.2 eV uphill in free energy, with that H adsorbed or gone as H₂ at 0.1 Pa, and always where we lack the H's energy. The layer is then taken to be complete, unless heat removes one of its molecules, or takes one over the top of a scission on a metal (other than a β hydrogen's), within a second, which may only thin it, and the precursor then has no rate. Nor has it where a form that wouldn't last crosses such a top, or loses one of two fragments other than H, sooner than it returns to the gas. Otherwise, where no form stays the surface is taken to be clean, though a few molecules may still break there, and where only another form does, whose layer wasn't calculated, the precursor has no rate. A layer is full by our own cut-off on what a further molecule gains, and a missing molecule's site is as it was before the inhibitor came. Further bonds, cross-links and reactions of a molecule's leftover ligands are left out, and only a few sorts of loss were searched. A form that has given off a by-product is assumed not to return, though on a hydroxylated oxide it might, by taking a neighbouring OH's proton.", "the_inhibitor's_fate": {"TiN(100)": {"note": "These leave out its decomposition, which has no calculated rate.", "r²SCAN+rVV10": ["stays unless it decomposes", "stays unless it decomposes", "stays unless it decomposes"], "rev-vdW-DF2": ["reacts too slowly to stay", "reacts too slowly to stay", "stays but may not fill its layer"], "optB88-vdW": ["stays unless it decomposes", "stays unless it decomposes", "stays unless it decomposes"]}, "SiO₂": {"r²SCAN+rVV10": ["reacts too slowly to stay", "reacts too slowly to stay", "reacts too slowly to stay"], "rev-vdW-DF2": ["reacts too slowly to stay", "reacts too slowly to stay", "reacts too slowly to stay"], "optB88-vdW": ["reacts too slowly to stay", "reacts too slowly to stay", "reacts too slowly to stay"], "HSE06-D3(BJ)": ["reacts too slowly to stay", "reacts too slowly to stay", "reacts too slowly to stay"], "ωB97M-V": ["reacts too slowly to stay", "reacts too slowly to stay", "reacts too slowly to stay"]}}, "log10_of_the_precursor's_uptake_on_TiN(100)_over_that_on_SiO₂": {"without the inhibitor": {"r²SCAN+rVV10": [6.4, "5.8 to 8.5", "5.7 to 10.0"], "rev-vdW-DF2": ["5.8 to 7.6", "5.7 to 9.6", "3.5 to 11.0"], "optB88-vdW": ["0.0 to 3.7", "2.8 to 6.5", "2.8 to 7.9"], "spread": [6.4, 3.1, 3.1]}}, "at_250_C": {"the inhibitor": "By r²SCAN+rVV10, on TiN(100) the inhibitor stays unless it decomposes, and on SiO₂ it reacts too slowly to stay. On TiN(100) the layer's form lasts only if the H that it loses is carried off. On TiN(100) no rate is given for the layer's loss by heat or H₂. By rev-vdW-DF2, on TiN(100) it reacts too slowly to stay.", "without the inhibitor": "By r²SCAN+rVV10, on TiN(100) the precursor binds by 2.3 eV and stays, and is assumed to be taken up at every collision, which is an upper limit, as any barrier on its way in is left out. On TiN(100) its bound state already has a bond far longer than in the gas, and so is partly reacted. On SiO₂ the precursor is taken up by reacting (O–H* + Mo(cht)(CO)₃ → O–Mo(CO)₃(cht·H)*), at about 10^-4 s⁻¹, or at about 10^-2 s⁻¹ if that product, which can fall back, is used up at once. On SiO₂ that reaction may have an easier way than the one that is given, so the rate may be too low. Its calculated uptake is at least tenfold faster on TiN(100) by all 3 methods."}}, "run_times": {"about": "Measured hours of all the calculations that this pair draws on, most of which other records share. A card is a GPU.", "programs": ["dft", "dft", "PET-MAD-S 1.6.0", "simple-dftd3 1.7"], "r²SCAN+rVV10": {"core_hours": 2194.72, "card_hours": 2.23}, "rev-vdW-DF2": {"core_hours": 176.92}, "optB88-vdW": {"core_hours": 212.07}, "HSE06-D3(BJ)": {"core_hours": 0.24, "card_hours": 0.12}, "ωB97M-V": {"core_hours": 0.76, "card_hours": 0.24}, "searches, and other runs": {"core_hours": 694.34, "card_hours": 0.27}}}